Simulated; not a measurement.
{"series": "Core levels after adsorption of the compounds MCl4 on bare TiN(100)", "what_changes": "the central atom M", "about": "These values are gathered from the members' own records, and the series may have further members that aren't given here. A pair of members is compared in the methods that have both. The methods disagree on it if two put it in opposite orders, each by more than any stated margin, and it's otherwise too close to tell if one is within that margin. Signs are counted likewise. A percentage is null where the mean size is within the margin. Agreement between methods doesn't show that they're right.", "quantities": [{"quantity": "shift of the named atom's line from the free molecule's, in eV", "methods_and_checks": ["Plane-wave PAW DFT in VASP 6.6.1, as the difference of total energies with and without a core hole, corrected on a surface for the hole's periodic images. Each functional takes the same structure, which r²SCAN+rVV10 in our DFT code relaxed, mostly from a learned potential's proposal. Each element's binding energies are tied to one measured line, so the functionals' agreement on their size shows little, and it's their changes between members that test them. The runs have a frozen core, and on our test molecules r²SCAN's 2p shifts of Al, Si, P and S were on average 6 to 7% larger than all-electron PySCF's, by up to 0.6 eV, and some metals' were off by as large a share or more. A small shift whose initial- and final-state parts nearly cancel can be off by a larger one. A member with unlike atoms of an element gives the sort that its note names. Unless the quantity names an element, that atom can be of another element from one member to the next, as the one that binds comes first. Outside metals each face has its own zero, its vacuum level, so a change of binding energy between faces includes that of their potentials, and spectra wouldn't show it as it stands. Members can differ in their site and coverage, and their own records have the known errors."], "members": [{"member": "SiCl4", "note": "2p3/2 of Si in SiCl4, bonded to 4 Cl, and to N of the surface; counted from free SiCl4's Si bonded to 4 Cl; its sort is unchecked against measurements", "r²SCAN": -5.52, "RPBE": -5.45, "PBEsol": -5.19}, {"member": "TiCl4", "note": "2p3/2 of Ti in TiCl4, bonded to 4 Cl, and to N of the surface; counted from free TiCl4's Ti bonded to 4 Cl; its own record has a doubt; its sort is unchecked against measurements. The runs have no spin, and for such a Ti cases with and without spin compare poorly.", "RPBE": -7.14, "PBEsol": -6.81}, {"member": "GeCl4", "note": "3d5/2 of Ge in GeCl4, bonded to 4 Cl; counted from free GeCl4's Ge bonded to 4 Cl; its own record has a doubt; its sort is unchecked against measurements", "r²SCAN": -5.94, "RPBE": -5.82, "PBEsol": -5.61}, {"member": "ZrCl4", "note": "3d5/2 of Zr in ZrCl4, bonded to 4 Cl, and to N of the surface; counted from free ZrCl4's Zr bonded to 4 Cl; its sort is unchecked against measurements", "r²SCAN": -6.17, "RPBE": -6.04, "PBEsol": -5.77}, {"member": "SnCl4", "note": "3d5/2 of Sn in SnCl4, bonded to 4 Cl; counted from free SnCl4's Sn bonded to 4 Cl; its sort is unchecked against measurements", "r²SCAN": -5.28, "RPBE": -5.25, "PBEsol": -5.08}, {"member": "HfCl4", "note": "4f7/2 of Hf in HfCl4, bonded to 4 Cl, and to N of the surface; counted from free HfCl4's Hf bonded to 4 Cl; its sort is unchecked against measurements", "r²SCAN": -5.54, "RPBE": -5.46, "PBEsol": -5.24}]}, {"quantity": "Cl 2p3/2 binding energy from the Fermi level, in eV", "methods_and_checks": ["Plane-wave PAW DFT in VASP 6.6.1, as the difference of total energies with and without a core hole, corrected on a surface for the hole's periodic images. Each functional takes the same structure, which r²SCAN+rVV10 in our DFT code relaxed, mostly from a learned potential's proposal. Each element's binding energies are tied to one measured line, so the functionals' agreement on their size shows little, and it's their changes between members that test them. The runs have a frozen core, and on our test molecules r²SCAN's 2p shifts of Al, Si, P and S were on average 6 to 7% larger than all-electron PySCF's, by up to 0.6 eV, and some metals' were off by as large a share or more. A small shift whose initial- and final-state parts nearly cancel can be off by a larger one. A member with unlike atoms of an element gives the sort that its note names. Unless the quantity names an element, that atom can be of another element from one member to the next, as the one that binds comes first. Outside metals each face has its own zero, its vacuum level, so a change of binding energy between faces includes that of their potentials, and spectra wouldn't show it as it stands. Members can differ in their site and coverage, and their own records have the known errors."], "members": [{"member": "SiCl4", "note": "2p3/2 of Cl in SiCl4, bonded to Si, and to Ti of the surface; its sort is unchecked against measurements", "r²SCAN": 199.65, "RPBE": 199.54, "PBEsol": 199.55}, {"member": "TiCl4", "note": "2p3/2 of Cl in TiCl4, bonded to Ti, and to Ti of the surface; its sort is unchecked against measurements", "r²SCAN": 199.18, "RPBE": 199.13, "PBEsol": 199.13}, {"member": "GeCl4", "note": "2p3/2 of Cl in GeCl4, bonded to Ge, and to Ti of the surface; its own record has a doubt; its sort is unchecked against measurements", "r²SCAN": 198.88, "RPBE": 198.82, "PBEsol": 198.81}, {"member": "ZrCl4", "note": "2p3/2 of Cl in ZrCl4, bonded to Zr, and to Ti of the surface; its sort is unchecked against measurements", "r²SCAN": 199.47, "RPBE": 199.39, "PBEsol": 199.38}, {"member": "SnCl4", "note": "2p3/2 of Cl in SnCl4, bonded to Sn, and to Ti of the surface; its sort is unchecked against measurements", "r²SCAN": 198.95, "RPBE": 198.88, "PBEsol": 198.86}, {"member": "HfCl4", "note": "2p3/2 of Cl in HfCl4, bonded to Hf, and to Ti of the surface; its sort is unchecked against measurements", "r²SCAN": 199.68, "RPBE": 199.61, "PBEsol": 199.58}], "agreement": {"margin": 0.1, "all methods": {"on_each_member's_sign": {"agree": 6, "disagree": 0}, "on_each_pair's_order": {"agree": 13, "disagree": 0, "too_close_to_tell": 2}}, "RPBE against r²SCAN": {"on_each_member's_sign": {"agree": 6, "disagree": 0}, "on_each_pair's_order": {"agree": 13, "disagree": 0, "too_close_to_tell": 2}, "mean_difference": -0.0733, "mean_absolute_difference_as_percent_of_the_mean_size": 0.0, "mean_absolute_difference_in_changes_between_members_as_percent_of_their_mean_size": 5.6}, "PBEsol against r²SCAN": {"on_each_member's_sign": {"agree": 6, "disagree": 0}, "on_each_pair's_order": {"agree": 13, "disagree": 0, "too_close_to_tell": 2}, "mean_difference": -0.0833, "mean_absolute_difference_as_percent_of_the_mean_size": 0.0, "mean_absolute_difference_in_changes_between_members_as_percent_of_their_mean_size": 5.3}}}, {"quantity": "shift from the substrate's own line, of a surface atom that the species has changed, in eV", "methods_and_checks": ["Plane-wave PAW DFT in VASP 6.6.1, as the difference of total energies with and without a core hole, corrected on a surface for the hole's periodic images. Each functional takes the same structure, which r²SCAN+rVV10 in our DFT code relaxed, mostly from a learned potential's proposal. Each element's binding energies are tied to one measured line, so the functionals' agreement on their size shows little, and it's their changes between members that test them. The runs have a frozen core, and on our test molecules r²SCAN's 2p shifts of Al, Si, P and S were on average 6 to 7% larger than all-electron PySCF's, by up to 0.6 eV, and some metals' were off by as large a share or more. A small shift whose initial- and final-state parts nearly cancel can be off by a larger one. A member with unlike atoms of an element gives the sort that its note names. Unless the quantity names an element, that atom can be of another element from one member to the next, as the one that binds comes first. Outside metals each face has its own zero, its vacuum level, so a change of binding energy between faces includes that of their potentials, and spectra wouldn't show it as it stands. Members can differ in their site and coverage, and their own records have the known errors."], "members": [{"member": "SiCl4", "note": "2p3/2 of surface Ti bonded to 5 N, and to Cl of the species; its sort is unchecked against measurements", "r²SCAN": 0.03, "RPBE": 0.01, "PBEsol": 0.01}, {"member": "TiCl4", "note": "2p3/2 of surface Ti bonded to 5 N, and to Cl of the species; its sort is unchecked against measurements", "r²SCAN": 0.16, "RPBE": 0.13, "PBEsol": 0.12}, {"member": "GeCl4", "note": "2p3/2 of surface Ti bonded to 5 N, and to Cl of the species; its own record has a doubt; its sort is unchecked against measurements", "r²SCAN": 0.28, "RPBE": 0.23, "PBEsol": 0.23}, {"member": "ZrCl4", "note": "2p3/2 of surface Ti bonded to 5 N, and to Cl of the species; its sort is unchecked against measurements", "r²SCAN": 0.09, "RPBE": 0.07, "PBEsol": 0.07}, {"member": "SnCl4", "note": "2p3/2 of surface Ti bonded to 5 N, and to Cl of the species; its sort is unchecked against measurements", "r²SCAN": 0.28, "RPBE": 0.23, "PBEsol": 0.23}, {"member": "HfCl4", "note": "2p3/2 of surface Ti bonded to 5 N, and to Cl of the species; its sort is unchecked against measurements", "r²SCAN": 0.04, "RPBE": 0.02, "PBEsol": 0.03}], "agreement": {"margin": 0.1, "all methods": {"on_each_member's_sign": {"agree": 3, "disagree": 0, "too_close_to_tell": 3}, "on_each_pair's_order": {"agree": 7, "disagree": 0, "too_close_to_tell": 8}}, "RPBE against r²SCAN": {"on_each_member's_sign": {"agree": 3, "disagree": 0, "too_close_to_tell": 3}, "on_each_pair's_order": {"agree": 8, "disagree": 0, "too_close_to_tell": 7}, "mean_difference": -0.0317, "mean_absolute_difference_as_percent_of_the_mean_size": 21.6, "mean_absolute_difference_in_changes_between_members_as_percent_of_their_mean_size": 12.3}, "PBEsol against r²SCAN": {"on_each_member's_sign": {"agree": 3, "disagree": 0, "too_close_to_tell": 3}, "on_each_pair's_order": {"agree": 9, "disagree": 0, "too_close_to_tell": 6}, "mean_difference": -0.0317, "mean_absolute_difference_as_percent_of_the_mean_size": 21.6, "mean_absolute_difference_in_changes_between_members_as_percent_of_their_mean_size": 15.2}}}]}